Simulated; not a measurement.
{"formula": "LaAg2Ga2", "space_group": "P4/nmm", "property": "electric field gradients and quadrupole couplings", "method": {"name": "r²SCAN", "program": "dft", "known_error": "In our tests on 74 crystals, 83 quadrupole couplings of various elements lay typically 10% from the measured ones, and within 25% four times in five, though small ones can be far off."}, "notes": ["The gradients are for atoms at rest. Vzz is the tensor's principal value of largest size. A coupling is the size of eQVzz/h, for the isotope's tabulated quadrupole moment Q (Stone, IAEA, INDC(NDS)-0833, 2021). A site's number counts its element's sites in the structure's order."], "caution": "Some of these results are doubtful; see the notes after them.", "values": {"sites": {"La": {"Vzz_1e21_V_per_m2": 5.07, "asymmetry": 0.0, "isotope": "139La", "quadrupole_coupling_size_MHz": 25.3, "highest_NQR_line_MHz": 5.42}, "Ag1": {"Vzz_1e21_V_per_m2": -1.53, "asymmetry": 0.0}, "Ag2": {"Vzz_1e21_V_per_m2": 0.78, "asymmetry": 0.0}, "Ga1": {"Vzz_1e21_V_per_m2": -5.46, "asymmetry": 0.0, "Vzz_axis": "along c", "isotope": "69Ga", "quadrupole_coupling_size_MHz": 22.6, "highest_NQR_line_MHz": 11.3}, "Ga2": {"Vzz_1e21_V_per_m2": 1.2, "asymmetry": 0.0, "Vzz_axis": "along c (towards a neighbouring Ag)", "isotope": "69Ga", "quadrupole_coupling_size_MHz": 4.95, "highest_NQR_line_MHz": 2.47}}}, "structure": {"origin_choice": 2, "cell": {"a": 4.434, "c": 10.764}, "sites": [["La", "2c", 0.25, 0.25, 0.2519], ["Ag", "2a", 0.75, 0.25, 0], ["Ag", "2c", 0.25, 0.25, 0.6305], ["Ga", "2b", 0.75, 0.25, 0.5], ["Ga", "2c", 0.25, 0.25, 0.8671]], "relaxed_in": "r²SCAN", "starting_structure": "a calculated one from the Open Quantum Materials Database"}, "ground_state": {"method": "r²SCAN", "program": "dft", "energy_above_hull_meV_per_atom": 72, "magnetic_order": "none"}, "notes_on_the_results": {"notes": ["At Ga2, a coarser mesh of k-points changes the gradient by 9%.", "By Löwdin's projections, Ga1's p orbital along the axis of Vzz holds 0.92 electrons, and the two across it 0.74 each on average; Ga2's p orbital along the axis of Vzz holds 0.85 electrons, and the two across it 0.90 each on average. These counts move charge from anions to cations, so they compare only between sites with like neighbours, and to about 0.03 electron. In our tests an imbalance of under 0.2 electron followed the gradient poorly.", "At La, Ag1 and Ag2, a coarser mesh of k-points may change the gradient by up to a quarter, or by 0.04 × 10²¹ V/m² where it is small.", "The remaining notes are on the crystal's structure and ground state.", "Another structure of this formula, one from Alexandria in space group I4/mmm, lies 38 meV per atom below the crystal."]}, "run_times": {"this_property": ["r²SCAN single point with electric field gradients (10 atoms, 1,960 k-points): 60 s on 16 vCPUs (Intel Xeon).", "r²SCAN single point with electric field gradients (10 atoms, 864 k-points): 58 s on 4 vCPUs (Intel Xeon).", "r²SCAN single point (10 atoms, 432 k-points): 50 s on 4 vCPUs (Intel Xeon).", "Together these used 23 vCPU-minutes."]}}